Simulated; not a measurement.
{"formula": "Na3MnSb2Se6", "space_group": "C2/m", "property": "magnetic ground state among collinear orders", "method": {"name": "r²SCAN", "program": "dft", "known_error": "On metals of V to Ni other than oxides and halides in our tests, it told rightly whether a magnet has a net moment or is an antiferromagnet in 82 of 96, made strong magnets' net moments 14% too large on average, and gave moments to 13 of 22 that have no magnetic order. Its competing phases and elements may have used any of our builds. Put on one zero, their energies agreed within 0.13 meV per atom in nine of ten, but about one magnetic run in fifty ended in another state."}, "notes": ["The moments are spins alone, and a site's is that within a sphere whose radius is about 0.4 of its atom's shortest bond.", "A label such as Se1 counts that element's sites, in the structure's order.", "The values with spin–orbit coupling rest on a further run, with no atom moved and the spins started along c. All the others leave it out.", "The polarisation is averaged over about 0.1 eV.", "Moments that are too large can reverse the polarisation's sign, as they do in iron.", "In our tests r²SCAN made most magnetic metals' net moments too large, a few by over half. A weak moment can be several times too large, and even a large one may not be real.", "Without a U, r²SCAN can turn an insulating sulfide or selenide with moments into a metal, as r²SCAN did GaV₄S₈ in our tests, though most such metals had no gap in HSE06 either."], "caution": "Some of these results are doubtful; see the notes after them.", "values": {"magnetic_order": "ferromagnetic", "kind_of_order_is_decided_in_this_method": false, "net_moment_μB_per_formula_unit": 4.34, "magnetisation_T": 0.17, "site_moments_μB": {"Mn": 4.39, "Se1": -0.04, "Se2": -0.04}, "spin_polarisation_at_fermi_level_percent": 40, "with_spin_orbit": {"sizes_of_spin_moments_μB": {"Mn": 4.39}, "net_spin_moment_μB_per_formula_unit": 4.41}, "without_it_on_the_same_k_points": {"sizes_of_spin_moments_μB": {"Mn": 4.39}, "net_spin_moment_μB_per_formula_unit": 4.39}, "list_of_orders": [{"order": "parallel spins", "energy_meV_per_magnetic_atom": 0}, {"order": "spins opposed in none of the Mn–Mn pairs at 6.95 Å and all at 7.36 Å", "energy_meV_per_magnetic_atom": 8.3}, {"order": "spins opposed in 1/3 of the Mn–Mn pairs at 6.95 Å and none at 7.36 Å", "energy_meV_per_magnetic_atom": 12.6}, {"order": "spins opposed in 2/3 of the Mn–Mn pairs at 6.95 Å and none at 7.36 Å", "energy_meV_per_magnetic_atom": 14.5}]}, "structure": {"cell": {"a": 6.95, "b": 12.036, "c": 7.361, "beta": 108.39}, "sites": [["Na", "2a", 0, 0, 0], ["Na", "4g", 0, 0.3255, 0], ["Mn", "2d", 0, 0.5, 0.5], ["Sb", "4h", 0, 0.1658, 0.5], ["Se", "4i", 0.254, 0, 0.7272], ["Se", "8j", 0.2349, 0.3394, 0.7235]], "relaxed_in": "r²SCAN", "starting_structure": "a calculated one from the Alexandria database"}, "ground_state": {"method": "r²SCAN", "program": "dft", "energy_above_hull_meV_per_atom": 35}, "notes_on_the_results": {"notes": ["By their coarse meshes of k-points, the list's energies can be several meV off.", "The magnetic order is undecided, since the lowest states are too close to rank with confidence. One of them has opposed spins and no net moment, and the values are for another.", "This is the lowest state found from seven collinear starts. The list's distances and energies, per Mn, are from rougher runs with fewer k-points, on the structure relaxed from parallel spins. With the full k-points, and relaxed only where that promised a gain, the best other state lies 3.2 meV per Mn higher. The list leaves out further states, from +17.6 up.", "The ground state's Fermi level lies about 0.3 eV below a gap of about 1.4 eV, with 1 hole between them for every 12 atoms. It isn't a half-metal: the minority spin has a gap of 1.53 eV, but the Fermi level lies 0.19 eV below it."]}}